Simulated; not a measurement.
{"formula": "Ca3Co2Si4O14", "space_group": "Cm", "property": "relaxed structure and formation energy", "method": {"name": "r²SCAN+U (U = 2.3 eV on Co)", "program": "dft", "known_error": "On oxides and halides with a U in our tests, it missed measured formation enthalpies by 0.03 eV per atom and volumes by 1% on average. Its competing phases and elements may have used any of our builds. Put on one zero, their energies agreed within 0.13 meV per atom in nine of ten, but about one magnetic run in fifty ended in another state."}, "notes": ["The hull is built from a list of measured and predicted phases of these elements, in the same method. Most of those were relaxed by a learned potential and then loosely by DFT, which in a few left the potential's cell as it was.", "The energies of the metals with a U, and of O₂, F₂ and Cl₂, each have a shift that is fitted to measured formation enthalpies.", "A label such as Ca1 counts that element's sites, in the structure's order.", "The formation energy is relative to fcc Ca, Co's fitted energy, diamond Si and O₂'s fitted energy.", "In our tests on oxides, the gap in r²SCAN with a U missed measured ones by 0.5 eV on average, and was about as often too wide as too narrow.", "r²SCAN+U can choose the wrong magnetic order, or give one to a crystal that really has none."], "caution": "Some of these results are doubtful; see the notes after them.", "values": {"formation_energy_eV_per_atom": -2.787, "energy_above_hull_meV_per_atom": 81, "band_gap_eV": 1.95, "gap_is_direct": false, "least_direct_gap_eV": 1.98, "density_g_per_cm3": 3.09, "volume_Å3_per_atom": 13.42, "magnetic_order": "antiferromagnetic", "kind_of_order_is_decided_in_this_method": true, "net_moment_μB_per_formula_unit": 0.0, "dimensions_of_bonding": 3, "is_polar": true, "nearest_neighbours_Å": {"Si–O": 1.58, "Co–O": 1.82, "Ca–O": 2.34}, "neighbours": {"Ca1": "8 O at 2.42 to 2.60 Å", "Ca2": "8 O at 2.34 to 2.92 Å", "Co": "4 O (1 at 1.82, 1 at 1.85 and 2 at 1.88 Å) [CoO₄ tetrahedron, angles 101 to 117°]", "Si1, Si2 and Si3": "4 O at 1.58 to 1.68 Å [SiO₄ tetrahedron, angles 100 to 118°]", "O1": "2 Si at 1.64 Å (140° apart) and 1 Ca at 2.52 Å", "O2 and O6": "1 Si at 1.58 to 1.59 Å and 2 Ca at 2.34 to 2.44 Å", "O3": "2 Si at 1.66 and 1.68 Å (133° apart) and 2 Ca at 2.45 Å", "O4": "1 Si at 1.58 Å and 3 Ca (1 at 2.42 and 2 at 2.92 Å)", "O5 and O8": "1 Si at 1.64 to 1.66 Å, 1 Co at 1.88 Å (Si–O–Co 114°) and 2 Ca at 2.45 to 2.73 Å", "O7": "1 Si at 1.64 Å, 1 Co at 1.85 Å (Si–O–Co 125°) and 1 Ca at 2.41 Å", "O9": "1 Si at 1.63 Å, 1 Co at 1.82 Å (Si–O–Co 128°) and 1 Ca at 2.74 Å"}, "shortest_distances_of_other_pairs_Å": {"Co–Si": 2.95, "Si–Si": 3.06, "Ca–Si": 3.11, "Ca–Ca": 3.64, "Ca–Co": 3.79}, "lowest_mixture_of_other_formulas": [{"formula": "CaSiO3", "space_group": "P-1", "share_of_atoms": 0.652, "formation_energy_eV_per_atom": -3.365, "structure_is_from": "the Materials Project"}, {"formula": "Co3O4", "space_group": "Fd-3m", "share_of_atoms": 0.203, "formation_energy_eV_per_atom": -1.309, "structure_is_from": "the Materials Project"}, {"formula": "SiO2", "space_group": "P3_221", "share_of_atoms": 0.13, "formation_energy_eV_per_atom": -3.12, "structure_is_from": "the Materials Project"}, {"formula": "O2", "share_of_atoms": 0.015}], "energy_above_that_mixture_meV_per_atom": 81}, "structure": {"cell": {"a": 11.139, "b": 10.932, "c": 5.07, "beta": 91.44}, "sites": [["Ca", "2a", 0, 0, 0], ["Ca", "4b", 0.1466, 0.3336, 0.9909], ["Co", "4b", 0.3988, 0.2514, 0.4978], ["Si", "2a", 0.5244, 0, 0.4621], ["Si", "2a", 0.7985, 0, 0.4302], ["Si", "4b", 0.1442, 0.1414, 0.5393], ["O", "2a", 0.1556, 0, 0.6465], ["O", "2a", 0.5484, 0, 0.7717], ["O", "2a", 0.6579, 0, 0.3141], ["O", "2a", 0.8147, 0, 0.7412], ["O", "4b", 0.0292, 0.1932, 0.7087], ["O", "4b", 0.1238, 0.1521, 0.2301], ["O", "4b", 0.2558, 0.2215, 0.6645], ["O", "4b", 0.353, 0.3813, 0.2746], ["O", "4b", 0.4645, 0.1217, 0.33]], "relaxed_in": "r²SCAN+U (U = 2.3 eV on Co)", "before_relaxation": {"source": "a calculated one from the Materials Project", "space_group": "Cm", "cell": {"a": 11.111, "b": 11.048, "c": 5.122, "beta": 93.3}, "sites": [["Ca", "2a", 0, 0, 0], ["Ca", "4b", 0.143, 0.3353, 0.974], ["Co", "4b", 0.3972, 0.2474, 0.4797], ["Si", "2a", 0.5153, 0, 0.4274], ["Si", "2a", 0.793, 0, 0.4296], ["Si", "4b", 0.1454, 0.1414, 0.5325], ["O", "2a", 0.1493, 0, 0.6409], ["O", "2a", 0.5371, 0, 0.7402], ["O", "2a", 0.6515, 0, 0.2937], ["O", "2a", 0.805, 0, 0.7412], ["O", "4b", 0.0312, 0.1983, 0.6935], ["O", "4b", 0.1257, 0.1525, 0.2218], ["O", "4b", 0.2617, 0.2171, 0.6661], ["O", "4b", 0.3487, 0.3822, 0.2756], ["O", "4b", 0.4569, 0.1228, 0.2907]]}}, "notes_on_the_results": {"notes": ["DFT reaches this structure both by itself and after a learned potential has taken the relaxation's first steps. No distortion of lower symmetry was looked for, except any that an order of spins or orbitals brings, so the crystal may be unstable against one.", "Through its 8 O, Ca1 shares edges with 4 Ca and 3 Si, and corners with 4 Co and 3 Si. Through its 8 O, Ca2 shares a face with 1 Ca, edges with 2 Ca and 3 Si, and corners with 4 Co and 3 Si. Through its 4 O, Co shares corners with 6 Ca and 4 Si. Through their 4 O, Si1 and Si3 each share edges with 2 Ca, and corners with 2 Ca, 2 Co and 1 Si (Si–O–Si 133 to 140°). Through its 4 O, Si2 shares edges with 3 Ca, and corners with 3 Ca, 2 Co and 1 Si (Si–O–Si 133°).", "No other structure of this formula was found to lie lower.", "Occupations of the d shells' natural orbitals, out of 1 for each spin, with U = 2.3 eV on Co: Co, majority 1.00 × 2, 0.99 × 3 and minority 1.00, 0.32, 0.25, 0.19, 0.15.", "The electrons with a U may settle in several states, and this is the lowest that a search found in this cell.", "The band gap is indirect, from the zone-boundary point k = (1, 0, −0.5) to the zone-boundary point k = (0, 0, 0.5). The least direct gap lies at the zone-boundary point k = (0, 0, 0.5). Here k is in the reciprocal axes of the conventional cell."]}, "run_times": {"relaxation_and_ground_state": ["The learned potential PET-OMat, first guess at the structure, which DFT may not use (23 atoms): 17 s on 4 vCPUs (AMD EPYC).", "r²SCAN+U single point, 12 runs (23 atoms): from 18 s (24 k-points, light settings) to 34 s (30 k-points, spin-polarised) on 4 vCPUs (AMD EPYC), summing to 5.2 min.", "r²SCAN+U single point, 13 runs (spin-polarised): from 10 s (46 atoms, 12 k-points, light settings) to 35 s (23 atoms, 128 k-points) on 16 vCPUs (AMD EPYC), summing to 4.0 min.", "r²SCAN+U search for the lowest filling of the orbitals, 3 runs (23 atoms, 8 k-points, spin-polarised, light settings): 22 to 51 s each on 4 vCPUs (AMD EPYC), summing to 2.0 min.", "r²SCAN+U relaxation, 2 runs (23 atoms, spin-polarised): 18 s (24 k-points, 5 steps) and 26 s (30 k-points, 6 steps) on 16 vCPUs (AMD EPYC).", "r²SCAN+U single point with band energies, 2 runs (23 atoms, 128 k-points, spin-polarised): 82 s (bands at 90 k-points) and 92 s (bands at 124 k-points) on 16 vCPUs (AMD EPYC).", "Together these used 2.5 vCPU-hours."]}}